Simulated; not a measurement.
{"formula": "BaLaMgNbO6", "space_group": "F-43m", "property": "piezoelectric response", "method": {"name": "r²SCAN, from the Berry phases and stresses of strained cells, the Born charges and the vibrations at Γ, at 0 K", "program": "dft", "known_error": "In our tests of r²SCAN on three crystals like wurtzite, d₃₃ was 2 to 20% from the measured one, and a soft crystal's coefficients, or those whose electrons' and atoms' parts largely cancel, can be much further off."}, "notes": ["The remaining notes are on the crystal's structure and ground state.", "In a wide-gap oxide of Ti, V, Nb, Ta, Mo or W, the gap in r²SCAN is typically 0 to 15% below the measured edge of absorption, by our tests."], "caution": "Some of these results are doubtful; see the notes after them.", "structure": {"cell": {"a": 8.046}, "sites": [["Ba", "4a", 0, 0, 0], ["La", "4b", 0.5, 0.5, 0.5], ["Mg", "4c", 0.25, 0.25, 0.25], ["Nb", "4d", 0.75, 0.75, 0.75], ["O", "24g", 0.5042, 0.25, 0.25]], "relaxed_in": "r²SCAN", "starting_structure": "a calculated one from the Alexandria database"}, "values": {"largest_longitudinal_e_C_per_m2": null, "largest_longitudinal_d_pC_per_N": null, "largest_shear_d_pC_per_N": null, "size_of_hydrostatic_d_pC_per_N": null, "largest_longitudinal_g_mV_m_per_N": null, "largest_thickness_coupling_k2_percent": null, "largest_shear_thickness_coupling_k2_percent": null, "largest_clamped_film_e31f_C_per_m2": null, "largest_harvesting_figure_GPa": null, "e_C_per_m2": null, "d_pC_per_N": null}, "ground_state": {"method": "r²SCAN", "program": "dft", "energy_above_hull_meV_per_atom": 61, "magnetic_order": "none"}, "notes_on_the_results": {"notes": ["No reliable coefficients were found. A vibration at Γ is imaginary, at 200i cm⁻¹, so in r²SCAN the crystal would distort, unless zero-point motion or heat holds it. The response to a strain is given only at a minimum. That vibration's kinetic energy is 100% O. Moving the atoms along the vibration at 200i cm⁻¹ would lower the space group to I-4, R3 or Cm, or further, depending on how its components are combined."]}, "run_times": {"this_property": ["r²SCAN DFPT Γ-point phonons, permittivity and Born charges with their ground state (10 atoms, 4×4×4 k-mesh, further k-points of its own for the field's response): 17 s on 4 vCPUs (AMD EPYC)."]}}